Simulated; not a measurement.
{"formula": "HfTaCo2Ir2Zn2", "space_group": "P-4m2", "property": "Mössbauer parameters", "of": {"nucleus": "193Ir"}, "method": {"name": "r²SCAN", "program": "dft", "known_error": "These runs use the DFT code's usual PAW data, as the ground state did."}, "notes": ["The hyperfine field rests on the calculated magnetic order, leaves out its orbital and dipolar parts, which can be as large, and isn't given as a value. It has hardly been tested at this nucleus, and may be several times off.", "Spin–orbit coupling is left out, which can move the gradients at and beside Hf, Ta and Ir. In our tests it moved some heavy elements' by next to nothing, and Bi's in Bi₂Se₃ by over half.", "The gradients are those of the magnetic state, whose order, uneven filling of the orbitals or slight distortion can give a site a gradient or an asymmetry that the structure's symmetry forbids.", "The remaining notes are on the crystal's structure and ground state.", "r²SCAN puts the magnetic metals Cr, Fe and Co too low in energy beside many of their compounds, so one that has been made can seem unstable, most of all where that element is among its competing phases.", "r²SCAN can give a metal moments that are too large, or that the real one lacks, and can choose the wrong order."], "structure": {"cell": {"a": 4.323, "c": 6.158}, "sites": [["Hf", "1a", 0, 0, 0], ["Ta", "1c", 0.5, 0.5, 0.5], ["Co", "2g", 0, 0.5, 0.2572], ["Ir", "2g", 0, 0.5, 0.7414], ["Zn", "1b", 0.5, 0.5, 0], ["Zn", "1d", 0, 0, 0.5]], "relaxed_in": "r²SCAN", "starting_structure": "a calculated one from the Open Quantum Materials Database"}, "values": {"sites": {"Ir": {"isomer_shift_mm_per_s": 1.09, "quadrupole_splitting_mm_per_s": -0.24, "Vzz_1e21_V_per_m2": -1.49, "asymmetry": 0.47, "Vzz_axis": "at right angles to c", "contact_hyperfine_field_T": null}}}, "ground_state": {"method": "r²SCAN", "program": "dft", "energy_above_hull_meV_per_atom": 20, "magnetic_order": "antiferromagnetic"}, "notes_on_the_results": {"notes": ["The parameters are for atoms at rest. Velocities are for the γ ray of 73 keV. The splitting has the sign of eQVzz, for the ground level's tabulated quadrupole moment Q of +751 mb (Stone, IAEA, INDC(NDS)-0833, 2021).", "At Ir, a coarser mesh of k-points changes the quadrupole splitting by 0.03 mm/s.", "At Ir the calculation gives a contact hyperfine field of size 19.4 T.", "By Löwdin's projections in the DFT code, Ir's d orbitals hold 8.14 electrons, and dxy + dx²−y² − (dxz + dyz)/2 − dz² is +0.05, with z along the axis of Vzz. These counts move charge from anions to cations, so they compare only between sites with like neighbours, and to about 0.03 electron. A positive imbalance makes Vzz more positive, but uneven p orbitals, which aren't counted, often outweigh it.", "The isomer shift is against Ir metal, from the density at the nucleus by a straight line that is fitted to the measured shifts of 7 sites. So few sites make the known error itself unsure, and five of them are complex ions, which we calculated in salts of our own choice."]}, "run_times": {"this_property": ["r²SCAN single point with electric field gradients (16 atoms, 896 k-points, spin-polarised): 8.4 min on 16 vCPUs (Intel Xeon).", "r²SCAN single point with electric field gradients on a coarser k-mesh as a check (16 atoms, 392 k-points, spin-polarised): 2.0 min on 16 vCPUs (Intel Xeon).", "r²SCAN single point (16 atoms, 392 k-points, spin-polarised): 2.4 min on 16 vCPUs (AMD EPYC).", "Together these used 3.4 vCPU-hours."]}}